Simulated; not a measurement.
{"formula": "Ca5Sn2N6", "space_group": "C2/m", "property": "refractive index and optical absorption", "method": {"name": "r²SCAN by independent particles, moved to HSE06's gap, without excitons, local fields, phonons or spin–orbit coupling", "program": "dft", "known_error": "In our tests on 54 crystals with direct gaps over 1.2 eV, it missed the refractive index measured below the gap by 3% on average, while Abbe numbers were about a quarter too high, and absorption near the edge was often only half the measured."}, "notes": ["The onsets share the error of HSE06's gap. In our tests on 150 semiconductors to which it gave 1 to 4 eV, HSE06 missed the measured gap by 0.3 eV on average, and was up to about 1 eV too narrow in ionic ones.", "The remaining notes are on the crystal's structure and ground state.", "The gap in r²SCAN is typically 20 to 30% too narrow, by our tests."], "caution": "The crystal's structure or ground state is in some doubt; see the notes after the results.", "values": {"refractive_index_at_long_wavelengths": 2.33, "electronic_permittivity": 5.44, "refractive_index_at_589_nm": 2.51, "refractive_index_at_589_nm_by_polarisation": {"at 33° from a": 2.41, "along b": 2.56, "at 36° from c": 2.56}, "birefringence_at_long_wavelengths": 0.124, "birefringence_at_589_nm": 0.156, "abbe_number": null, "onset_of_direct_absorption_at_1_per_μm_eV": 2.5, "onset_above_band_gap_eV": 0.13, "onset_of_direct_absorption_at_10_per_μm_eV": 3.19, "direct_absorption_at_589_nm_per_μm": 0, "efficiency_of_an_ideal_solar_cell_0.5_μm_thick_by_direct_absorption_percent": 12.7}, "structure": {"cell": {"a": 6.545, "b": 10.809, "c": 12.191, "beta": 93.76}, "sites": [["Ca", "4g", 0, 0.2343, 0], ["Ca", "4h", 0, 0.2546, 0.5], ["Ca", "4i", 0.0747, 0, 0.7188], ["Ca", "8j", 0.0434, 0.3266, 0.7579], ["Sn", "4i", 0.2938, 0, 0.4392], ["Sn", "4i", 0.3056, 0, 0.9366], ["N", "4i", 0.3784, 0, 0.1056], ["N", "4i", 0.3921, 0, 0.6085], ["N", "8j", 0.1756, 0.1578, 0.3689], ["N", "8j", 0.2113, 0.1627, 0.8634]], "relaxed_in": "r²SCAN", "starting_structure": "a guess, made by putting other elements into another crystal's structure, and relaxing or resizing it with learned potentials"}, "ground_state": {"method": "r²SCAN", "program": "dft", "energy_above_hull_meV_per_atom": 98, "magnetic_order": "none"}, "notes_on_the_results": {"notes": ["Every transition is moved up by 0.62 eV, which makes the least direct gap 2.37 eV, as in HSE06. That is also its band gap.", "The transition across r²SCAN's least direct gap, at Γ, is weak: its Kane energy 2|p|²/m is 0.97 eV, as a mean over polarisations. The first transition at that point whose mean Kane energy is 1 eV or more lies 0.18 eV higher.", "Some polarisation reaches 1 per μm at 2.39 eV, and at 2.58 eV all of them do, a spread of 0.19 eV. The first polarisation lies at 23° from a and the last at 20° from c, 84° apart.", "Up to 9 eV, the mean ε₂, smoothed by 0.1 eV, has peaks of 3.8 at 3.6 eV, 6.9 at 5.0 eV and 6.8 at 6.3 eV.", "The mean index rises by 0.2445 from 656 to 486 nm, for an Abbe number of 6.2, which doesn't count, since the crystal absorbs at or near those wavelengths.", "Sunlight (AM1.5G) offers 7.9 mA/cm² above the band gap of 2.37 eV, of which a film 500 nm thick on a mirror, with no reflection at its front, absorbs 6.7. With only the radiative loss of a perfect absorber with that gap, a film's efficiency would be 12.7%.", "The remaining notes are on the crystal's structure and ground state.", "Learned potentials relaxed some other structures of this formula and put them higher, and DFT didn't calculate them, so one may still be lower."]}, "run_times": {"this_property": ["HSE06 single point with band energies (26 atoms, 30 k-points, bands at 4 k-points): 25 s on 16 vCPUs (AMD EPYC).", "r²SCAN single point with independent-particle optics (26 atoms, 42 k-points, 246 bands, k·p interpolation between the k-points): 2.3 min on 4 vCPUs (AMD EPYC).", "r²SCAN single point with independent-particle optics (26 atoms, 42 k-points, 1 k-point for the optics, 89 empty bands): 42 s on 4 vCPUs (AMD EPYC).", "Together these used 19 vCPU-minutes."]}}